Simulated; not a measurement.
{"material": "amorphous Al₇₀Hf₁₃Si₉La₈ oxynitride with 7% N", "nominal_atomic_percent": {"Al": 27.39, "Hf": 5.09, "La": 3.13, "N": 4.26, "O": 56.61, "Si": 3.52}, "how_its_cells_were_made": "The learned potential PET-MAD-S 1.6 cooled 6 melts of about 99 atoms (starting temperature 3100 to 3600 K) at 69 to 80 K/ps, with its pressure corrected to DFT's, to 45% of their starting temperature, and then to 300 K in a few ps. VASP, in r²SCAN+rVV10 without spin, then relaxed each glass's atoms and volume at 0 K. Springs kept the hot anions from pairing. So fast a quench leaves more disorder than a real glass has, and the composition may really crystallise or unmix.", "cell": "Number 4 of 6. One cell's values scatter about the glass's.", "atoms_in_the_cell": {"Al": 27, "Hf": 5, "La": 3, "N": 4, "O": 55, "Si": 3}, "structure": {"method": "A learned potential's quench, last relaxed in r²SCAN+rVV10 by our DFT code.", "cubic_cell_side_angstrom": 10.471, "positions_angstrom": {"Al": [[4.07, 9.55, 4.54], [4.64, 7.45, 3.1], [5.04, 4.21, 2.45], [10.46, 9.72, 1.07], [9.98, 3.99, 10.38], [10.17, 3.18, 4.45], [7.79, 2.67, 6.62], [9.57, 6.8, 1.57], [1.02, 0.56, 3.56], [6.31, 1.63, 3.91], [1.3, 1.53, 0.45], [6.63, 6.6, 0.51], [2.25, 0.09, 6.46], [9.47, 10.46, 7.12], [3.04, 5.07, 7.34], [3.89, 4.91, 10.19], [7.12, 2.58, 0.83], [5.09, 5.04, 4.98], [7.85, 4.94, 2.96], [6.26, 1.55, 8.89], [2.7, 9.49, 1.77], [7.07, 9.15, 5.14], [6.86, 4.68, 9.03], [8.98, 0.11, 3.79], [5.03, 0.58, 6.66], [2.69, 2.39, 8.35], [8.92, 1.04, 9.56]], "Hf": [[10.08, 7.86, 4.68], [8.62, 7.8, 9.13], [7.55, 6.06, 6.07], [3.28, 2.49, 5.0], [1.92, 7.5, 9.54]], "La": [[1.61, 4.93, 2.21], [6.65, 9.69, 1.52], [5.17, 8.0, 7.84]], "N": [[3.36, 1.58, 6.88], [1.26, 4.96, 7.01], [1.53, 0.45, 1.87], [3.25, 8.64, 3.22]], "O": [[9.57, 8.18, 0.48], [0.1, 9.54, 3.8], [3.86, 4.0, 1.23], [7.25, 0.83, 10.17], [9.57, 6.24, 6.17], [9.68, 3.34, 6.17], [6.83, 5.07, 4.4], [10.34, 5.48, 0.76], [7.51, 2.37, 4.92], [1.02, 3.23, 0.56], [1.56, 3.29, 4.19], [7.48, 7.36, 7.56], [3.69, 9.51, 6.3], [0.69, 10.3, 7.01], [8.8, 2.71, 0.24], [10.05, 1.51, 3.95], [4.13, 10.05, 0.78], [5.48, 6.27, 6.21], [6.87, 8.19, 10.07], [2.64, 6.07, 0.19], [2.73, 1.27, 9.77], [3.09, 9.11, 9.03], [1.54, 8.63, 0.7], [6.19, 1.89, 7.19], [6.3, 3.12, 9.73], [5.45, 5.66, 9.76], [7.92, 5.81, 9.88], [9.43, 4.29, 3.33], [4.4, 5.67, 3.43], [5.55, 8.48, 4.3], [0.23, 7.17, 8.41], [9.73, 4.26, 8.69], [10.46, 0.55, 10.24], [4.94, 3.21, 3.92], [3.16, 6.66, 8.08], [6.24, 9.71, 6.59], [4.85, 0.82, 4.73], [5.48, 7.37, 1.6], [2.29, 0.62, 4.72], [8.01, 7.63, 4.73], [1.17, 7.55, 5.9], [7.2, 10.42, 3.84], [4.97, 0.32, 8.79], [8.92, 9.69, 8.63], [7.92, 6.44, 1.97], [3.42, 3.96, 8.73], [3.79, 4.29, 5.94], [8.83, 9.83, 5.59], [8.71, 1.55, 7.81], [1.01, 2.5, 8.05], [6.7, 4.16, 1.8], [7.31, 4.34, 7.32], [0.08, 6.88, 3.03], [8.97, 10.21, 1.99], [6.35, 1.63, 2.11]], "Si": [[0.17, 3.74, 7.48], [3.71, 10.41, 9.75], [0.54, 6.46, 6.92]]}}, "density": {"method": "The volume that VASP's r²SCAN+rVV10 gave after the learned potential's quench.", "known_error": "It was 4% from the measured density (root mean square) in 45 oxide glasses and dense films.", "g_per_cm3": 4.42}, "thermal_conductivity": {"method": "Calculated by the harmonic theory of Allen and Feldman, in r²SCAN+rVV10 without spin, by our plane-wave PAW DFT code. That relaxed the cell's atoms again at its volume, to 0.003 eV/Å, and found its force constants by perturbation theory, at 500 eV and Γ. They were interpolated to 4×4×4 wavevectors, with the long-ranged forces of the Born charges. A mode's diffusivity sums its couplings to the others by the heat flux, and we gave that sum's delta function a Gaussian's standard deviation of 1.4 meV, which is four spacings of the lower half of the modes. The modes have Bose–Einstein statistics, and the structure is frozen at every temperature. Anharmonicity, the long free paths of sound waves, any electrons' heat and a film's interfaces are left out.", "known_error": "It usually reads low, and it failed its check on films. For about 55 bulk oxide glasses at room temperature, it gave a median 0.8 of the measured value, and 0.65 to 1.1 for eight in ten. About a quarter of those were measured as diffusivities, which we multiplied by our own heat capacities. For 19 oxide and nitride films the median was 0.8 too, but that range was 0.5 to 1.6, and it predicted the changes between one laboratory's films no better than assuming none. In–Zn and In–Ga–Zn oxides read 0.45 to 0.75, and no oxide of Hf or Zr could be checked. Other temperatures are nearly unchecked, and the cold values can be much lower still, as Si₃N₄'s was at 100 K.", "at_300_k_w_per_m_k": 1.01, "along_x_y_and_z_at_300_k_w_per_m_k": [1.02, 0.946, 1.05], "by_temperature_w_per_m_k": {"100 K": 0.409, "150 K": 0.625, "200 K": 0.791, "250 K": 0.915, "300 K": 1.01, "400 K": 1.12, "500 K": 1.19, "600 K": 1.24}}, "dielectric_response": {"method": "Perturbation theory in r²SCAN+rVV10 by our DFT code, on a shifted 2×2×2 mesh, with the ions' part from the harmonic modes at Γ. One soft mode can dominate that part in a cell.", "known_error": "These weren't themselves checked against measurements. In 356 oxide cells both constants were a median 2% above those of a method in VASP, whose static constant erred by about 25% against measured oxides. That one was 1.6 to 1.8 times too high for five of nine films with much La or Zr, and only 0.4 to 0.6 of the four highest measured constants, those of Nb₂O₅, SrTa₂O₆, LaLuO₃ and a bismuth borate.", "electronic_dielectric_constant": 3.2, "static_dielectric_constant": 10.5, "mean_born_charges_e": {"Al": 2.77, "Hf": 4.54, "La": 4.05, "N": -2.17, "O": -2.01, "Si": 3.19}}, "run_times": ["r²SCAN+rVV10 relaxation, perturbation theory with a field and Allen–Feldman sums in our DFT code (97 atoms): 431 s on 16 vCPUs (AMD EPYC)."]}